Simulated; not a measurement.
{"formula": "SrO", "space_group": "Fm-3m", "property": "point defect", "of": {"defect": "Gd on Sr's site"}, "method": {"name": "HSE06 supercell at one k-point, with the atoms held where r²SCAN left them after a search in PBEsol, and corrected for its size, with the 4f electrons of Gd held in the core, as many as Gd³⁺ has", "program": "VASP 6.6.1, with our DFT code for the band gap and the permittivities, and pydefect 0.10.1 for the correction", "known_error": "This sort of defect wasn't checked systematically, but donors' levels deeper than 0.1 eV were 0.3 eV from measured ones on average, and anion vacancies' 0.5 eV; any level at which the 4f shell of Gd gains or loses an electron is missing, and so is any charge that needs one."}, "notes": ["Charges from +1 to −1 were calculated, in a supercell of 54 atoms whose images lie 10.9 Å apart. There, at one mean-value k-point, away from Γ, VASP relaxed seven defect structures with PBEsol, and then, with r²SCAN, the best at each charge that the defect held. A relaxation stops, often at its first step in the second functional, once it is predicted to gain under 4 meV more in the first or 8 meV in the second, and that gain is counted. One that runs out of steps may have up to 50 meV left. The size correction (after Kumagai and Oba) uses a static permittivity of 17.0.", "The 4f electrons of Gd are held in the core, so any band edge, level or trapping that they would bring is left out.", "A DX centre isn't ruled out, since the search has missed that deep state of charge −1 in other such donors. Only the nearest neighbours are listed, so longer bonds may be left out.", "The remaining notes are on the crystal's structure and ground state.", "The gap in r²SCAN is typically 20 to 30% too narrow, by our tests."], "caution": "Some of these results are doubtful; see the notes after them.", "values": {"host_band_gap_eV": 4.8, "stable_charges": [1, 0], "transition_levels": [{"charges": "+1/0", "above_valence_band_eV": 4.77, "below_conduction_band_eV": 0.02, "kind": "shallow donor"}]}, "structure": {"cell": {"a": 5.16}, "sites": [["Sr", "4a", 0, 0, 0], ["O", "4b", 0.5, 0.5, 0.5]], "relaxed_in": "r²SCAN", "starting_structure": "a measured one from the Crystallography Open Database"}, "ground_state": {"method": "r²SCAN", "program": "our DFT code", "energy_above_hull_meV_per_atom": 0, "magnetic_order": "none"}, "notes_on_the_results": {"notes": ["VASP then ran HSE06 on two of the defect's structures and on the perfect cell, with the atoms held. Those are the states that were stable in r²SCAN or might become so, and the hybrid hasn't tested any other charge. The valence-band top is the perfect cell's highest level, moved by r²SCAN's step from its k-point to the true top, and the gap of 4.8 eV is HSE06's by our DFT code.", "As the Fermi level rises through the gap, the defect's charge goes from +1 to 0. (+1/0) is shallow: no deeper state of its electron was found, and a hydrogen-like model with a calculated band mass of 0.51 free-electron masses binds it by roughly 0.024 eV. No negative state was found to be stable in the gap.", "Counting from the valence-band top, the study from r²SCAN's energies, in the same gap, has (+1/0) shallow, about 0.024 eV from the conduction-band bottom by a hydrogen-like model.", "At a charge of +1, it has 6 O at 2.38 Å, where Sr had 6 O at 2.58 Å.", "In HSE06 some of the charge is in a band at a charge of 0, so that state is left out.", "These further numbers aren't settled. A state at a charge of 0 isn't counted, since some of the charge is in a band. If it is counted, then by HSE06's own states, at +1 and 0, (+1/0) lies 0.06 eV inside the conduction band. The energy of so spread an electron depends on the cell. At its one k-point, the perfect crystal's lowest empty level lies 0.40 eV above the conduction-band bottom, and the electron gains up to 0.14 eV by exchange with itself.", "A shallow level's depth isn't the hybrid's own, since the model takes its mass and permittivity from the study in r²SCAN. HSE06 often makes so wide a gap too narrow, by a few tenths of an eV or, in the widest, by over 2 eV, so levels may lie further from one edge or both than is given, and one just inside the true gap may be missed.", "The remaining notes are on the crystal's structure and ground state.", "Learned potentials relaxed some other structures of this formula and put them higher, and DFT didn't calculate them, so one may still be lower."]}, "run_times": {"this_property": ["Our DFT code, r²SCAN single point (2 atoms, 7×7×7 k-mesh): 2 s on 4 vCPUs (AMD EPYC).", "Our DFT code, HSE06 single point with band energies (2 atoms, 5×5×5 k-mesh, bands at 2 k-points): 4 s on 16 vCPUs (AMD EPYC).", "Our DFT code, r²SCAN single point with band energies (2 atoms, 8×8×8 k-mesh, bands at 4 k-points): 2 s on 4 vCPUs (AMD EPYC).", "Our DFT code, r²SCAN DFPT Γ-point phonons, permittivity and Born charges with their ground state (2 atoms, 7×7×7 k-mesh, 7×7×7 k-mesh for the density and further k-points of its own for the field's response): 7 s on 4 vCPUs (AMD EPYC).", "pydefect, finite-size charge corrections, 8 runs: 2 to 3 s each on 4 vCPUs, summing to 17 s.", "Its runs, timed or not, include those on the perfect crystal, and the semilocal search for the defect's structures."]}}